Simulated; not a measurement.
{"formula": "CrNiP2", "space_group": "Pmc2_1", "property": "altermagnetism and spin splitting", "method": {"name": "r²SCAN", "program": "dft", "known_error": "Its classing of a given order agreed with a second analysis for all 137 antiferromagnets in our tests, so it is as sure as the calculated order and structure."}, "notes": ["The remaining notes are on the crystal's structure and ground state.", "r²SCAN puts the magnetic metals Cr, Fe and Co too low in energy beside many of their compounds, so one that has been made can seem unstable, most of all where that element is among its competing phases.", "r²SCAN can give a metal moments that are too large, or that the real one lacks, and can choose the wrong order."], "structure": {"cell": {"a": 3.235, "b": 5.792, "c": 5.249}, "sites": [["Cr", "2a", 0, 0.0526, 0], ["Ni", "2b", 0.5, 0.4509, 0.001], ["P", "2a", 0, 0.3227, 0.3146], ["P", "2b", 0.5, 0.1822, 0.6889]], "relaxed_in": "r²SCAN", "starting_structure": "a calculated one, made by putting other elements into a structure from the Materials Project or the Crystallography Open Database and relaxing it with the learned potential PET-OMat"}, "values": {"is_altermagnet": false, "largest_spin_moment_within_a_sphere_μB": 1.6, "best_other_order_less_best_altermagnet_meV_per_magnetic_atom": -114}, "ground_state": {"method": "r²SCAN", "program": "dft", "energy_above_hull_meV_per_atom": 44, "magnetic_order": "antiferromagnetic"}, "notes_on_the_results": {"notes": ["In the calculated order, spins are parallel out to 2.69 Å, and opposed in all of the Cr–Cr pairs at 3.24 Å and in all at 4.21 Å. The real crystal's pattern can be another.", "It isn't an altermagnet, since a translation takes one spin's atoms to the other's, which makes the two spins' bands the same at every k-point. Of the orders that were searched, the best altermagnet lies 114 meV per Cr higher. That compares the best order of each sort on the structure and k-points of the search's rougher runs, and so leaves out what each gains by relaxing."]}}